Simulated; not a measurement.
{"formula": "CsLiLa2O4", "space_group": "Cmcm", "property": "elastic stiffness", "method": {"name": "r²SCAN, from the stresses under strains of about 1% with the atoms relaxed, at 0 K", "program": "dft", "known_error": "In our tests of r²SCAN on semiconductors and insulators without moments, the bulk modulus was typically 6% from the measured one (167 crystals), and the shear modulus 4%, mostly too high (57)."}, "notes": ["The constants are the independent ones, in Voigt's notation, with x along a and y in the plane of a and b.", "The first three moduli are a polycrystal's, as Hill's means of Reuss's and Voigt's bounds, and they give the sound speeds and the Debye temperature. The hydrostatic bulk modulus is a single crystal's, in the limit of zero pressure. The minimum conductivity is Cahill's estimate of what vibrations alone would carry in the same solid fully disordered, at high temperature, and isn't the crystal's.", "An elastically stable crystal can still have unstable vibrations.", "The remaining notes are on the crystal's structure and ground state.", "The gap in r²SCAN is typically 20 to 30% too narrow, by our tests."], "values": {"bulk_modulus_GPa": 78.8, "shear_modulus_GPa": 35.4, "young_modulus_GPa": 92.3, "poisson_ratio": 0.3, "elastically_stable": true, "elastic_constants_GPa": {"C11": 158, "C12": 44.6, "C13": 45.9, "C22": 122, "C23": 59.4, "C33": 130, "C44": 29.0, "C55": 47.6, "C66": 22.4}, "density_g_per_cm3": 5.62, "hydrostatic_bulk_modulus_GPa": 78.6, "bulk_modulus_bounds_GPa": [78.6, 78.9], "shear_modulus_bounds_GPa": [33.6, 37.2], "universal_anisotropy_index": 0.54, "bulk_over_shear_modulus": 2.23, "young_moduli_along_x_y_z_GPa": [136, 90.9, 97.4], "linear_compressibilities_along_x_y_z_per_TPa": [3.76, 4.8, 4.15], "longitudinal_sound_speed_km_per_s": 4.73, "transverse_sound_speed_km_per_s": 2.51, "mean_sound_speed_km_per_s": 2.8, "debye_temperature_K": 320, "minimum_lattice_thermal_conductivity_W_per_m_K": 0.8}, "structure": {"cell": {"a": 3.731, "b": 12.598, "c": 12.106}, "sites": [["Cs", "4c", 0, 0.0993, 0.25], ["Li", "4c", 0, 0.8155, 0.25], ["La", "8f", 0, 0.3665, 0.057], ["O", "4a", 0, 0, 0], ["O", "4c", 0, 0.389, 0.25], ["O", "8f", 0, 0.2458, 0.6002]], "relaxed_in": "r²SCAN", "starting_structure": "a calculated one from the Alexandria database"}, "ground_state": {"method": "r²SCAN", "program": "dft", "energy_above_hull_meV_per_atom": 0, "magnetic_order": "none"}, "run_times": {"this_property": ["r²SCAN relaxation in a fixed cell for the elastic constants, 7 runs (16 atoms, 80 k-points): from 10 s (4 steps) to 46 s (5 steps) on 16 vCPUs (Intel Xeon), summing to 2.8 min."]}}